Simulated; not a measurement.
{"formula": "Ba4ZrTi3O12", "space_group": "I4mm", "property": "orbital make-up of the electronic states", "method": {"name": "r²SCAN, with Löwdin's projections of the states", "program": "our DFT code", "known_error": "In our tests on 61 crystals, our DFT code and VASP agreed within 0.05 eV on a centre and 1 point on a share nine times in ten, but another choice of orbitals often changes a share by 10 to 60% of itself, and typically moves a centre by 0.1 eV, or by 0.3 for an early metal's d and 0.7 for a metal's p."}, "notes": ["Our DFT code projects the states on free atoms' orbitals, made orthogonal by Löwdin's method, and our own script averages over energy, so counts and shares are approximate.", "A shell's centre is the mean energy of the middle 80% of its filled states, over all its element's atoms, and its marks are the means around their 10% and 90% points. Its count includes its share of the bonds, so a formally empty shell has one too.", "What a shell has below the lowest energy that is counted, as in the 2s bands of N, O and F, is left out, so its count can be short.", "Energies are from the valence-band top, and states are counted down to −12 eV, or −17 for Ba 5p. A shell may have gaps between its marks, so its centre is a mean and needn't be a level. Weight in a distant band can pull a mark far out, and the centre too.", "The shares of the highest filled and the lowest empty state are means over any states that are degenerate with them. Those within 0.3 eV can differ, since a flatter band nearby can outweigh that state.", "The rest of the states lies in shells that aren't named, such as most elements' outer s, or in no orbital, as between the atoms. Most metals' empty p shells aren't projected on, so their neighbours' counts and shares take in part of that weight.", "The empty d shell of Ba is projected on for the shares, and not for the counts.", "The d shell of Ba is wide enough to take in part of the neighbours' states, so its weight in the filled states can be too high.", "These states are calculated without spin–orbit coupling, which would split Ba 5p.", "The remaining notes are on the crystal's structure and ground state.", "The gap in r²SCAN is typically 20 to 30% too narrow, by our tests."], "values": {"filled_shells": {"Ba 5p": {"electrons_per_atom": 5.9, "centre_eV": -10.33, "lower_mark_eV": -10.7, "upper_mark_eV": -8.7}, "Zr 4d": {"electrons_per_atom": 1.9, "centre_eV": -3.16, "lower_mark_eV": -5.4, "upper_mark_eV": -1.7}, "Ti 3d": {"electrons_per_atom": 2.0, "centre_eV": -2.94, "lower_mark_eV": -4.0, "upper_mark_eV": -1.7}, "O 2p": {"electrons_per_atom": 5.1, "centre_eV": -2.05, "lower_mark_eV": -3.8, "upper_mark_eV": -0.6}}, "shares_within_0.3_eV_of_the_valence_band_top_percent": {"O 2p": 97, "Ba 5d": 2, "the rest": 1}, "shares_within_0.3_eV_of_the_conduction_band_bottom_percent": {"Ti 3d": 81, "Zr 4d": 11, "O 2p": 4, "Ba 5d": 3, "the rest": 1}, "shares_of_the_highest_filled_state_percent": {"O 2p": 99, "the rest": 1}, "shares_of_the_lowest_empty_state_percent": {"Ti 3d": 82, "Zr 4d": 12, "Ba 5d": 5}}, "structure": {"cell": {"a": 8.073, "c": 8.209}, "sites": [["Ba", "8c", 0.2493, 0.2493, 0], ["Zr", "2a", 0, 0, 0.2525], ["Ti", "2a", 0, 0, 0.7505], ["Ti", "4b", 0, 0.5, 0.2376], ["O", "2a", 0, 0, -0.0004], ["O", "2a", 0, 0, 0.5147], ["O", "4b", 0, 0.5, 0.0163], ["O", "8d", 0.2496, 0, 0.7561], ["O", "8d", 0.2585, 0, 0.2594]], "relaxed_in": "r²SCAN", "starting_structure": "an ordered model of a disordered alloy, made by putting other elements into a structure from the Materials Project or the Crystallography Open Database and relaxing it with the learned potential PET-OMat"}, "ground_state": {"method": "r²SCAN", "program": "our DFT code", "energy_above_hull_meV_per_atom": 7, "magnetic_order": "none"}, "notes_on_the_results": {"notes": ["The highest energy at which Ba 5p holds most of the states is −9.99 eV, and the next band begins 5.55 eV above that."]}, "run_times": {"this_property": ["Our DFT code, r²SCAN single point with density of states, 2 runs (20 atoms, 5×5×5 k-mesh, 10×10×10 k-mesh for the density of states): 32 to 39 s each on 16 vCPUs (AMD EPYC).", "Of these, the runs added for the analysis of the shells (methods run: r²SCAN) used 8.5 vCPU-minutes.", "Of these, the runs added for the analysis of the band edges (methods run: r²SCAN) used 10 vCPU-minutes.", "A calculation may also rest on runs that weren't added for it."]}}